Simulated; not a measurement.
{"formula": "Ti3NbAu2C2", "space_group": "P3m1", "property": "plasma frequency and Fermi velocity", "method": {"name": "r²SCAN", "program": "The DFT code and BoltzTraP2 26.3.1", "known_error": "In our tests on 28 metals, its plasma frequencies missed the measured ones by 13% in the median and were mostly too high, most of all in the magnets Fe and FeSn, at 1.7 and 2.6 times the measured."}, "notes": ["BoltzTraP2 interpolated the bands from 552 irreducible k-points. The sums over the Fermi surface are at 300 K, without spin–orbit coupling. The plasma frequency is Drude's, unscreened. All electrons are taken to have one mean free path λ, which isn't calculated. Correlations that make electrons heavier are left out."], "values": {"plasma_frequency_eV": 3.0, "rms_fermi_velocity_1e5_m_per_s": 2.56, "resistivity_times_mean_free_path_1e-16_ohm_m2": 15.5, "lowest_plasma_frequency_eV": 2.74, "highest_plasma_frequency_eV": 3.13, "resistivity_times_mean_free_path_along_best_axis_1e-16_ohm_m2": 14.6, "resistivity_times_mean_free_path_along_worst_axis_1e-16_ohm_m2": 17.5}, "structure": {"cell": {"a": 3.085, "c": 13.699}, "sites": [["Ti", "1a", 0, 0, 0], ["Ti", "1a", 0, 0, 0.3249], ["Ti", "1b", "1/3", "2/3", 0.4939], ["Nb", "1b", "1/3", "2/3", 0.8257], ["Au", "1a", 0, 0, 0.6554], ["Au", "1b", "1/3", "2/3", 0.1622], ["C", "1c", "2/3", "1/3", 0.4094], ["C", "1c", "2/3", "1/3", 0.9172]], "relaxed_in": "r²SCAN", "starting_structure": "a calculated one, made by putting other elements into a structure from the Materials Project or the Crystallography Open Database and relaxing it with the learned potential PET-OMat"}, "ground_state": {"method": "r²SCAN", "program": "dft", "energy_above_hull_meV_per_atom": 39, "magnetic_order": "none"}, "notes_on_the_results": {"notes": ["The plasma frequency is 3.13 eV in the ab plane and 2.74 along c, with a root mean square of 3.00. On their own k-mesh, these sums have 0.74 states per eV and atom at the Fermi level.", "The resistivity times λ is 14.6 × 10⁻¹⁶ Ω m² in the ab plane and 17.5 along c, with a harmonic mean of 15.5."]}, "run_times": {"this_property": ["r²SCAN single point with band energies, 2 runs (8 atoms, 441 k-points): 21 s (bands at 100 k-points) and 29 s (bands at 181 k-points) on 4 vCPUs (AMD EPYC).", "r²SCAN single point with band energies, 3 runs (8 atoms, 441 k-points): from 12 s (bands at 552 k-points) to 16 s (bands at 320 k-points) on 16 vCPUs (AMD EPYC), summing to 42 s.", "BoltzTraP2, band interpolation and Boltzmann transport, 3 runs (8 atoms, 5 bands): from 5 s (100 irreducible k-points) to 6 s (552 irreducible k-points) on 4 vCPUs (Intel Xeon), summing to 17 s.", "Together these used 16 vCPU-minutes."]}}